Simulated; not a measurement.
{"formula": "KHoW2O8", "space_group": "C2/c", "property": "electronic permittivity and Born charges", "method": {"name": "HSE06 perturbation theory, with the ions held, on the structure from r²SCAN", "program": "our DFT code", "known_error": "In our tests of HSE06 on 19 crystals without moments, the electronic permittivity was typically 2% from the measured one, and at worst 35% too low, but no tested crystal had 4f in the core."}, "notes": ["The indices and the reflectance, at normal incidence, hold well below the gap and above the vibrations, and the polarisability is by Clausius and Mossotti's relation. A single permittivity is a mean over directions, and the single index and the reflectance follow from the mean electronic permittivity. The principal indices are listed lowest first, and the birefringence is their spread.", "Tensors have x along a and y in the plane of a and b, and a Born tensor is that of the atom at its site's listed position, with a row for each direction of the field. An element's sites are numbered in the structure's order.", "The structure's stability wasn't tested in HSE06.", "The values leave out spin–orbit coupling.", "The remaining notes are on the crystal's structure and ground state.", "Ho is calculated as trivalent, with its 4f electrons held in the core, so their moment and levels are left out. Its PAW file is pslibrary's, regenerated with an added f projector that was set by agreement with VASP.", "The gap in r²SCAN is usually too narrow, but the 4f levels that are left out, above all Pr's and Tb's, can really lie inside a wide gap, and make the real one narrower still.", "The ground state's values with spin–orbit coupling are our DFT code's without it, plus the changes that VASP finds in r²SCAN, since our DFT code can't add it with our PAW files that hold 4f electrons in the core."], "caution": "Some of these results are doubtful; see the notes after them.", "values": {"electronic_permittivity": 3.86, "refractive_index": 1.97, "principal_refractive_indices": [1.928, 1.969, 1.999], "birefringence": 0.072, "reflectance_below_the_gap": 0.106, "electronic_polarisability_Å3_per_formula_unit": 18.2, "electronic_permittivity_tensor": [[3.94, 0, -0.06], [0, 3.72, 0], [-0.06, 0, 3.93]], "born_charges_e": [{"site": "K", "mean": 1.26, "tensor": [[1.15, 0, 0.1], [0, 1.42, 0], [0.09, 0, 1.2]]}, {"site": "Ho", "mean": 4.66, "tensor": [[4.42, 0, -0.2], [0, 5.36, 0], [-0.05, 0, 4.19]]}, {"site": "W", "mean": 5.79, "tensor": [[6.27, -0.28, -0.31], [0.5, 4.95, -0.5], [-0.31, -0.17, 6.14]]}, {"site": "O1", "mean": -2.39, "tensor": [[-1.91, 0.3, -0.71], [0.39, -2.31, -0.73], [-0.57, -0.74, -2.94]]}, {"site": "O2", "mean": -2.16, "tensor": [[-3.45, 1.53, -0.34], [1.45, -1.83, 0.22], [-0.39, 0.34, -1.19]]}, {"site": "O3", "mean": -2.04, "tensor": [[-2.38, -0.54, 1.62], [-0.26, -1.15, 0.28], [1.48, 0.54, -2.6]]}, {"site": "O4", "mean": -2.16, "tensor": [[-1.32, 0.28, -0.21], [0.03, -3.05, 1.19], [-0.23, 1.35, -2.12]]}]}, "structure": {"cell": {"a": 10.626, "b": 10.318, "c": 7.532, "beta": 130.8}, "sites": [["K", "4e", 0, 0.2006, 0.25], ["Ho", "4e", 0, 0.7721, 0.25], ["W", "8f", 0.1971, 0.5005, 0.7362], ["O", "8f", 0.0235, 0.3914, 0.9701], ["O", "8f", 0.1252, 0.0816, 0.6883], ["O", "8f", 0.1916, 0.4238, 0.444], ["O", "8f", 0.2248, 0.1579, 0.1243]], "relaxed_in": "r²SCAN", "starting_structure": "a calculated one from the Materials Project"}, "ground_state": {"method": "r²SCAN", "program": "our DFT code", "energy_above_hull_meV_per_atom": 0, "magnetic_order_without_4f_moments": "none"}, "notes_on_the_results": {"notes": ["The field's k-mesh was a little too coarse. So HSE06's response is corrected by two thirds of the change that r²SCAN shows from that mesh to a converged one, since HSE06's electronic permittivity changed by about that share in our tests. Uncorrected, the mean electronic permittivity is 3.82."]}, "run_times": {"this_property": ["Our DFT code, HSE06 single point (24 atoms, 2×2×2 k-mesh): 54 s on 16 vCPUs (AMD EPYC).", "Our DFT code, HSE06 DFPT permittivity and Born charges with their ground state (24 atoms, 2×2×2 k-mesh): 9.0 min on 16 vCPUs (AMD EPYC).", "Our DFT code, r²SCAN DFPT permittivity and Born charges with their ground state, 2 runs (24 atoms): 74 s (2×2×2 k-mesh) and 3.2 min (3×3×3 k-mesh, 4×4×4 k-mesh for the field's response in a reduced basis) on 16 vCPUs (AMD EPYC).", "Together these used 3.8 vCPU-hours."]}}